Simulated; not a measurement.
{"formula": "Li15MgCd4", "space_group": "P4/mmm", "property": "electric field gradients and quadrupole couplings", "method": {"name": "r²SCAN", "program": "dft", "known_error": "In our tests on 74 crystals, none a known magnet or with a U, 83 quadrupole couplings lay typically 10% from the measured ones, but small ones can be far off, and in four salts with nearly degenerate d orbitals Fe's Mössbauer splittings were mostly 1.6 to 3 times too large."}, "notes": ["The gradients are for atoms at rest. Vzz is the tensor's principal value of largest size. A coupling is the size of eQVzz/h, for the isotope's tabulated quadrupole moment Q (Stone, IAEA, INDC(NDS)-0833, 2021). A site's number counts its element's sites in the structure's order.", "The gradients are those of the magnetic state, whose order, uneven filling of the orbitals or slight distortion can give a site a gradient or an asymmetry that the structure's symmetry forbids. Where it makes a site's atoms differ, the largest is given. An NQR line leaves out the hyperfine field of that order, which would split it."], "caution": "Some of these results are doubtful; see the notes after them.", "structure": {"cell": {"a": 4.271, "c": 20.689}, "sites": [["Li", "1a", 0, 0, 0], ["Li", "2e", 0, 0.5, 0.5], ["Li", "2g", 0, 0, 0.2058], ["Li", "2g", 0, 0, 0.4017], ["Li", "4i", 0, 0.5, 0.108], ["Li", "4i", 0, 0.5, 0.3037], ["Mg", "1c", 0.5, 0.5, 0], ["Cd", "2h", 0.5, 0.5, 0.2053], ["Cd", "2h", 0.5, 0.5, 0.4014]], "relaxed_in": "r²SCAN", "starting_structure": "a calculated one from the Alexandria database"}, "values": {"sites": {"Li1": {"Vzz_1e21_V_per_m2": 0.04, "asymmetry": 0.0, "isotope": "7Li", "quadrupole_coupling_size_MHz": 0.04, "highest_NQR_line_MHz": 0.02}, "Li2": {"Vzz_1e21_V_per_m2": 0.08, "asymmetry": 0.11, "isotope": "7Li", "quadrupole_coupling_size_MHz": 0.079, "highest_NQR_line_MHz": 0.04}, "Li3": {"Vzz_1e21_V_per_m2": 0.08, "asymmetry": 0.0, "isotope": "7Li", "quadrupole_coupling_size_MHz": 0.081, "highest_NQR_line_MHz": 0.041}, "Li4": {"Vzz_1e21_V_per_m2": 0.08, "asymmetry": 0.0, "isotope": "7Li", "quadrupole_coupling_size_MHz": 0.078, "highest_NQR_line_MHz": 0.039}, "Li5": {"Vzz_1e21_V_per_m2": 0.07, "asymmetry": 0.09, "isotope": "7Li", "quadrupole_coupling_size_MHz": 0.068, "highest_NQR_line_MHz": 0.034}, "Li6": {"Vzz_1e21_V_per_m2": 0.08, "asymmetry": 0.05, "isotope": "7Li", "quadrupole_coupling_size_MHz": 0.079, "highest_NQR_line_MHz": 0.04}, "Mg": {"Vzz_1e21_V_per_m2": 0.17, "asymmetry": 0.0, "Vzz_axis": "along c", "isotope": "25Mg", "quadrupole_coupling_size_MHz": 0.798, "highest_NQR_line_MHz": 0.239}, "Cd1": {"Vzz_1e21_V_per_m2": null}, "Cd2": {"Vzz_1e21_V_per_m2": null}}}, "ground_state": {"method": "r²SCAN", "program": "dft", "energy_above_hull_meV_per_atom": 15, "magnetic_order": "ferromagnetic", "kind_of_order_is_decided_in_this_method": false}, "notes_on_the_results": {"notes": ["In 10²¹ V/m², Vzz comes out as −0.1 (asymmetry 0.00) at Cd1 and +0.51 (asymmetry 0.00) at Cd2. That isn't given as a value, since it changes much with the k-points.", "At Mg, a coarser mesh of k-points changes the gradient by 15%.", "At Li1, Li2, Li3, Li4, Li5 and Li6, a coarser mesh of k-points may change the gradient by up to a quarter, or by 0.04 × 10²¹ V/m² where it is small.", "The remaining notes are on the crystal's structure and ground state.", "The magnetic order is undecided, since the lowest states are too close to rank with confidence. DFT often gives a metal weak moments that the real one lacks, so this one's may not be real."]}, "run_times": {"this_property": ["r²SCAN single point with electric field gradients, 2 runs (20 atoms, spin-polarised): 38 s (256 k-points) and 3.2 min (484 k-points) on 16 vCPUs (Intel Xeon)."]}}